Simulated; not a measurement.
{"formula": "Nb3AsS3", "space_group": "P6_3/m", "property": "band gap", "method": {"name": "HSE06, without phonons or spin–orbit coupling", "program": "dft", "known_error": "In our tests HSE06 closed several narrow gaps, of up to 0.3 eV, and an optical one of 0.75 eV. A zero can also be false where the real crystal has a lower symmetry."}, "notes": ["The calculation keeps the crystal's symmetry, so it could miss a gap that needs orbitals or charges to order, or atoms to pair."], "structure": {"cell": {"a": 9.645, "c": 3.526}, "sites": [["Nb", "6h", 0.4837, 0.1143, 0.25], ["As", "2c", "1/3", "2/3", 0.25], ["S", "6h", 0.3481, 0.2933, 0.25]], "relaxed_in": "r²SCAN", "starting_structure": "a guess, made by putting other elements into another crystal's structure, and relaxing or resizing it with learned potentials"}, "values": {"band_gap_eV": 0.0}, "ground_state": {"method": "r²SCAN", "program": "dft", "energy_above_hull_meV_per_atom": 55, "band_gap_eV": 0.0, "magnetic_order": "none"}, "run_times": {"this_property": ["HSE06 single point with band energies (14 atoms, 72 k-points, bands at 7 k-points): 49 s on 16 vCPUs (AMD EPYC).", "HSE06 single point (14 atoms, 72 k-points): 26 s on 16 vCPUs (AMD EPYC).", "Together these used 20 vCPU-minutes."]}}